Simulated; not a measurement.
{"formula": "Pt2IrO6", "space_group": "C2/m", "property": "effective masses", "method": {"name": "r²SCAN+rVV10 without spin–orbit coupling or phonons, as the bare bands' conductivity masses, averaged over each edge's carriers at 300 K", "program": "The DFT code and BoltzTraP2 26.3.1"}, "notes": ["A carrier's mass is the harmonic mean over directions.", "The distance to the next band is the least at one k-point, among the states within 0.1 eV of the edge.", "The masses are averaged over magnetic domains.", "Spin–orbit coupling on its heavy atoms can change the masses markedly.", "The moments are held in their order, which a real crystal may have lost at 300 K. Another order, even of nearly the same energy, can halve or double a heavy mass.", "The remaining notes are on the crystal's structure and ground state.", "Without a U, the gap in r²SCAN+rVV10 of a compound with moments on an open d shell can be several times too narrow.", "The magnetic orders were compared without spin–orbit coupling, which is strong on Ir, and can change which is lowest.", "r²SCAN+rVV10 can choose the wrong magnetic order, or give one to a crystal that really has none."], "caution": "Some of these results are doubtful; see the notes after them.", "structure": {"cell": {"a": 12.283, "b": 3.119, "c": 5.494, "beta": 91.63}, "sites": [["Pt", "4i", 0.3332, 0, 0.6662], ["Ir", "2a", 0, 0, 0], ["O", "4i", 0.1602, 0, 0.0993], ["O", "4i", 0.1722, 0, 0.5703], ["O", "4i", 0.492, 0, 0.7689]], "relaxed_in": "r²SCAN+rVV10", "starting_structure": "a calculated one from the Alexandria database"}, "values": {"electron_mass_mₑ": 3.2, "electron_masses_by_direction_mₑ": {"at 24° from [101]": 1.6, "along b": 5.8, "at 18° from [10−1]": 8.1}, "electron_mass_within_layers_mₑ": 2.5, "electron_density_of_states_mass_mₑ": 4.7, "effective_density_of_conduction_states_at_300_K_per_cm3": 2.6e+20, "distance_to_the_next_conduction_band_of_its_spin_eV": 1.3, "hole_mass_mₑ": 2.6, "hole_masses_by_direction_mₑ": {"along b": 1.3, "at 19° from [101]": 3.0, "at 23° from [10−1]": 13}, "hole_mass_within_layers_mₑ": 1.8, "hole_density_of_states_mass_mₑ": 5.5, "effective_density_of_valence_states_at_300_K_per_cm3": 3.2e+20, "distance_to_the_next_valence_band_of_its_spin_eV": 0.08}, "ground_state": {"method": "r²SCAN+rVV10", "program": "dft", "energy_above_hull_meV_per_atom": 161, "magnetic_order": "antiferromagnetic"}, "notes_on_the_results": {"notes": ["The gap of these bands, 0.39 eV, is well under HSE06's, 1.68, but HSE06 can overstate the gaps of such compounds, so either may be the nearer.", "The real crystal may be a metal, without these band edges.", "The magnetic cell is twice as large as the crystal's primitive cell. That folds the bands, so the next band can be the same one, brought from another wavevector."], "on_the_method": {"known_error": "We have no test on magnets or on bands as narrow as its electrons', whose masses depend strongly on the functional, and whose real carriers often hop as small polarons."}}, "run_times": {"this_property": ["r²SCAN+rVV10 single point with band energies, 6 runs (18 atoms, 480 k-points, spin-polarised): from 32 s (bands at 2 k-points) to 77 s (bands at 276 k-points) on 16 vCPUs (AMD EPYC), summing to 5.7 min.", "BoltzTraP2, band interpolation and Boltzmann transport (18 atoms, 12 bands, 675 irreducible k-points): 15 s on 4 vCPUs (Intel Xeon).", "Together these used 92 vCPU-minutes."]}}